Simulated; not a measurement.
{"formula": "Rb3TlCl6", "space_group": "P2_1/c", "property": "effective masses", "method": {"name": "r²SCAN+rVV10 without spin–orbit coupling or phonons, as the bare bands' conductivity masses, averaged over each edge's carriers at 300 K", "program": "The DFT code and BoltzTraP2 26.3.1", "known_error": "We have no test on bands as narrow as its holes', whose masses depend strongly on the functional, and whose real carriers often hop as small polarons, while in our tests the electrons' masses of 12 semiconductors were 8% off HSE06's."}, "notes": ["A carrier's mass is the harmonic mean over directions.", "The distance to the next band is the least at one k-point, among the states within 0.1 eV of the edge.", "The remaining notes are on the crystal's structure and ground state.", "The gap of a halide in r²SCAN+rVV10 is typically 25 to 35% too narrow, by our tests."], "structure": {"cell": {"a": 13.186, "b": 7.868, "c": 12.403, "beta": 107.83}, "sites": [["Rb", "4e", 0.0952, 0.0486, 0.3588], ["Rb", "4e", 0.316, 0.5642, 0.2623], ["Rb", "4e", 0.3176, 0.0697, 0.1166], ["Tl", "2a", 0, 0, 0], ["Tl", "2d", 0.5, 0, 0.5], ["Cl", "4e", 0.099, 0.2227, 0.6076], ["Cl", "4e", 0.1228, 0.4985, 0.376], ["Cl", "4e", 0.1276, 0.6907, 0.6509], ["Cl", "4e", 0.3464, 0.7012, 0.0064], ["Cl", "4e", 0.348, 0.2086, 0.3932], ["Cl", "4e", 0.4987, 0.6404, 0.8075]], "relaxed_in": "r²SCAN+rVV10", "starting_structure": "a measured one from the Crystallography Open Database"}, "values": {"electron_mass_mₑ": 1.1, "electron_masses_by_direction_mₑ": {"along c": 0.84, "along b": 0.99, "normal to the bc plane": 1.7}, "electron_density_of_states_mass_mₑ": 0.98, "effective_density_of_conduction_states_at_300_K_per_cm3": 2.4e+19, "conduction_bottom_at": "Γ", "distance_to_the_next_conduction_band_eV": 0.22, "hole_mass_mₑ": 4.3, "hole_masses_by_direction_mₑ": {"along c": 2.3, "along b": 5.2, "normal to the bc plane": 14}, "hole_density_of_states_mass_mₑ": 6.7, "effective_density_of_valence_states_at_300_K_per_cm3": 4.4e+20, "valence_top_at": "Γ", "distance_to_the_next_valence_band_eV": 0.0}, "ground_state": {"method": "r²SCAN+rVV10", "program": "dft", "energy_above_hull_meV_per_atom": 0, "magnetic_order": "none"}, "run_times": {"this_property": ["r²SCAN+rVV10 single point with band energies, 5 runs (40 atoms, 12 k-points): from 24 s (bands at 18 k-points) to 2.7 min (bands at 320 k-points) on 16 vCPUs (AMD EPYC), summing to 9.4 min.", "BoltzTraP2, band interpolation and Boltzmann transport (40 atoms, 25 bands, 380 irreducible k-points): 4 s on 4 vCPUs (AMD EPYC).", "Together these used 2.5 vCPU-hours."]}}